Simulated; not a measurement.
{"material": "amorphous La₆₀Ga₄₀ oxide", "nominal_atomic_percent": {"Ga": 16.0, "La": 24.0, "O": 60.0}, "how_its_cells_were_made": "The learned potential PET-MAD-S 1.6 cooled 6 melts of about 100 atoms (starting temperature 3300 to 3900 K) at 72 to 85 K/ps, with its pressure corrected to DFT's, to 45% of their starting temperature, and then to 300 K in a few ps. VASP, in r²SCAN+rVV10 without spin, then relaxed each glass's atoms and volume at 0 K. Springs kept the hot anions from pairing. So fast a quench leaves more disorder than a real glass has, and the composition may really crystallise or unmix.", "cell": "Number 1 of 6. One cell's values scatter about the glass's.", "atoms_in_the_cell": {"Ga": 16, "La": 24, "O": 60}, "structure": {"method": "A learned potential's quench, last relaxed in r²SCAN+rVV10 by our DFT code.", "cubic_cell_side_angstrom": 11.542, "positions_angstrom": {"Ga": [[5.27, 9.62, 8.88], [10.17, 9.93, 6.51], [11.16, 9.26, 1.61], [5.3, 5.65, 2.94], [6.98, 10.47, 5.58], [0.81, 0.68, 1.34], [3.17, 7.97, 2.79], [0.84, 9.57, 4.19], [6.27, 4.87, 5.66], [6.53, 10.72, 11.2], [9.16, 5.85, 10.11], [9.32, 0.26, 0.43], [1.79, 1.12, 9.86], [2.83, 7.69, 9.13], [6.67, 3.55, 9.82], [2.72, 5.06, 1.54]], "La": [[8.04, 4.17, 1.96], [4.67, 2.0, 0.57], [8.34, 7.82, 0.85], [9.04, 7.5, 4.46], [2.94, 3.84, 5.23], [3.25, 0.37, 3.7], [5.33, 6.21, 11.07], [2.17, 10.03, 7.24], [11.17, 9.89, 9.89], [2.84, 4.09, 9.39], [3.04, 9.74, 0.05], [0.35, 1.93, 6.84], [10.29, 3.04, 10.28], [0.25, 6.5, 0.18], [10.04, 0.49, 3.89], [11.13, 4.06, 3.66], [9.09, 4.45, 7.02], [8.11, 8.1, 8.22], [6.12, 10.09, 2.62], [0.29, 6.56, 7.52], [8.42, 0.62, 8.2], [4.84, 7.65, 5.87], [6.62, 1.9, 4.47], [4.78, 1.52, 7.74]], "O": [[8.33, 9.33, 6.09], [9.65, 6.75, 6.93], [1.82, 8.05, 4.02], [4.75, 7.3, 3.51], [3.02, 6.95, 1.22], [2.38, 1.42, 1.83], [7.49, 6.75, 10.26], [9.72, 0.7, 10.25], [0.06, 8.95, 7.25], [7.72, 8.48, 2.96], [3.58, 9.74, 2.37], [10.16, 0.24, 6.25], [6.46, 5.99, 1.54], [4.15, 10.86, 8.2], [1.86, 6.27, 9.72], [2.6, 2.94, 7.33], [0.93, 4.85, 1.78], [5.19, 4.56, 9.35], [6.66, 0.45, 6.57], [10.07, 7.62, 10.26], [7.72, 11.36, 4.07], [3.5, 1.79, 9.93], [9.46, 10.03, 8.34], [0.84, 8.76, 0.36], [9.81, 10.02, 0.57], [4.22, 1.92, 5.26], [10.62, 9.47, 4.65], [4.8, 11.28, 11.49], [6.34, 4.38, 3.82], [0.45, 10.66, 2.55], [4.38, 8.29, 10.0], [7.54, 0.23, 0.8], [7.04, 3.41, 6.42], [1.7, 10.87, 5.15], [3.62, 4.34, 0.13], [0.35, 2.02, 4.47], [0.92, 2.75, 9.92], [2.82, 7.62, 7.3], [9.58, 5.13, 0.28], [0.12, 4.57, 5.97], [6.57, 1.85, 9.18], [10.7, 5.19, 9.14], [5.35, 9.88, 4.94], [1.25, 11.5, 11.23], [5.93, 8.48, 7.65], [10.48, 7.66, 2.09], [7.07, 6.48, 5.89], [1.08, 0.24, 8.4], [1.87, 9.22, 9.49], [6.88, 10.33, 9.46], [9.3, 5.36, 3.58], [6.43, 9.05, 0.49], [4.48, 5.22, 5.97], [10.6, 1.31, 1.37], [6.62, 3.43, 0.14], [3.72, 4.64, 3.01], [5.26, 1.02, 2.71], [9.97, 2.51, 7.96], [8.27, 4.31, 9.29], [8.93, 2.54, 3.58]]}}, "density": {"method": "The volume that VASP's r²SCAN+rVV10 gave after the learned potential's quench.", "known_error": "It was 4% from the measured density (root mean square) in 45 oxide glasses and dense films.", "g_per_cm3": 5.84}, "thermal_conductivity": {"method": "Calculated by the harmonic theory of Allen and Feldman, in r²SCAN+rVV10 without spin, by our plane-wave PAW DFT code. That relaxed the cell's atoms again at its volume, to 0.003 eV/Å, and found its force constants by perturbation theory, at 500 eV and Γ. They were interpolated to 4×4×4 wavevectors, with the long-ranged forces of the Born charges. A mode's diffusivity sums its couplings to the others by the heat flux, and we gave that sum's delta function a Gaussian's standard deviation of 0.87 meV, which is four spacings of the lower half of the modes. The modes have Bose–Einstein statistics, and the structure is frozen at every temperature. Anharmonicity, the long free paths of sound waves, any electrons' heat and a film's interfaces are left out.", "known_error": "It usually reads low, and it failed its check on films. For about 55 bulk oxide glasses at room temperature, it gave a median 0.8 of the measured value, and 0.65 to 1.1 for eight in ten. About a quarter of those were measured as diffusivities, which we multiplied by our own heat capacities. For 19 oxide and nitride films the median was 0.8 too, but that range was 0.5 to 1.6, and it predicted the changes between one laboratory's films no better than assuming none. In–Zn and In–Ga–Zn oxides read 0.45 to 0.75, and no oxide of Hf or Zr could be checked. Other temperatures are nearly unchecked, and the cold values can be much lower still, as Si₃N₄'s was at 100 K.", "cautions": ["Some of these results are doubtful; see the notes after them."], "at_300_k_w_per_m_k": 0.667, "along_x_y_and_z_at_300_k_w_per_m_k": [0.673, 0.641, 0.687], "by_temperature_w_per_m_k": {"100 K": 0.4, "150 K": 0.511, "200 K": 0.585, "250 K": 0.634, "300 K": 0.667, "400 K": 0.707, "500 K": 0.728, "600 K": 0.741}, "notes_on_the_results": {"cautions": ["In this cell, some interpolated modes away from Γ are imaginary, and are left out."]}}, "dielectric_response": {"method": "Perturbation theory in r²SCAN+rVV10 by our DFT code, on a shifted 2×2×2 mesh, with the ions' part from the harmonic modes at Γ. One soft mode can dominate that part in a cell.", "known_error": "These weren't themselves checked against measurements. In 356 oxide cells both constants were a median 2% above those of a method in VASP, whose static constant erred by about 25% against measured oxides. That one was 1.6 to 1.8 times too high for five of nine films with much La or Zr, and only 0.4 to 0.6 of the four highest measured constants, those of Nb₂O₅, SrTa₂O₆, LaLuO₃ and a bismuth borate.", "electronic_dielectric_constant": 3.94, "static_dielectric_constant": 20.9, "mean_born_charges_e": {"Ga": 2.73, "La": 4.06, "O": -2.35}}, "run_times": ["r²SCAN+rVV10 relaxation, perturbation theory with a field and Allen–Feldman sums in our DFT code (100 atoms): 821 s on 16 vCPUs (AMD EPYC)."]}